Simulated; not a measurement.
{"formula": "TaW8", "space_group": "I4/mmm", "property": "Bader charges", "method": {"name": "r²SCAN, with Bader's analysis of the density", "program": "our DFT code", "known_error": "In our tests on over 100 crystals, our DFT code's and VASP's mean charges of an element differed by 0.01 e in the median, and by about 0.3 e at most, in perchlorates, where our DFT code's match a calculation with all the electrons."}, "notes": ["Sites are numbered by element in the order of the structure's list, and are given only where an element's atoms differ by 0.05 e or more.", "A Bader charge is not an oxidation state: in a salt it's usually smaller, and in an alloy it also counts how the atoms share the space.", "Our own script averages the atoms' charges, and gives any maximum of the density on a bond between two like atoms of a non-metal or metalloid to those atoms.", "Electrons between the atoms, as in an electride, count as an atom's unless the density has a maximum there.", "The values leave out spin–orbit coupling."], "structure": {"cell": {"a": 9.546, "c": 3.183}, "sites": [["Ta", "2a", 0, 0, 0], ["W", "8h", 0.3313, 0.3313, 0], ["W", "8i", 0.3339, 0, 0]], "relaxed_in": "r²SCAN", "starting_structure": "a calculated one from the Alexandria database"}, "values": {"mean_charges_e": {"Ta": 0.8, "W": -0.1}, "charges_of_unlike_sites_e": {"W1": -0.16, "W2": -0.04}, "mean_basin_volumes_Å3": {"Ta": 14.0, "W": 16.4}}, "ground_state": {"method": "r²SCAN", "program": "our DFT code", "energy_above_hull_meV_per_atom": 0, "magnetic_order": "none"}, "run_times": {"this_property": ["Our DFT code, r²SCAN single point with Bader charges (9 atoms, 648 k-points): 1.8 min on 4 vCPUs (Intel Xeon)."]}}